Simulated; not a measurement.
{"formula": "Cs2ZrSe3", "space_group": "Cmcm", "property": "large polarons", "method": {"name": "r²SCAN+rVV10, by Fröhlich's model and Feynman's solution of it, from the band masses, the Born charges and the vibrations at Γ, with the response to a field in r²SCAN", "program": "dft", "known_error": "In our tests on six simple semiconductors and halides, the electrons' coupling lay within 20% of the value that follows from measurements in five (listed by Devreese, arXiv:cond-mat/0004497) and was half of it in CuCl (whose measured phonon we took from memory), and holes, edges of d or f bands and compounds of Pb, Bi or Po weren't tested."}, "notes": ["Spin–orbit coupling is left out. Where an edge is made of the levels of Se, other than s levels, it can change that carrier's mass severalfold, and the other values change with the mass.", "Masses are in electron masses, at the polar phonons' energy from each band edge, and α is the Fröhlich coupling. The model leaves out short-range forces, which can trap a carrier whatever its α.", "Here k is in the reciprocal vectors of the cell that is given.", "The remaining notes are on the crystal's structure and ground state.", "The gap in r²SCAN+rVV10 is typically 20 to 30% too narrow, by our tests."], "values": {"electron_frohlich_coupling": 3.11, "electron_polaron_binding_meV": 55, "electron_polaron_mass_m_e": 1.7, "hole_frohlich_coupling": 3.24, "hole_polaron_binding_meV": 56, "hole_polaron_mass_m_e": 1.7, "mean_longitudinal_polar_phonon_meV": 18}, "structure": {"cell": {"a": 13.004, "b": 9.535, "c": 7.125}, "sites": [["Cs", "8g", 0.1539, 0.1642, 0.25], ["Zr", "4c", 0, 0.5821, 0.25], ["Se", "4c", 0, 0.8426, 0.25], ["Se", "8e", 0.3612, 0, 0]], "relaxed_in": "r²SCAN+rVV10", "starting_structure": "a calculated one from the Materials Project"}, "ground_state": {"method": "r²SCAN+rVV10", "program": "dft", "energy_above_hull_meV_per_atom": 0, "magnetic_order": "none"}, "notes_on_the_results": {"notes": ["ε∞ is 4.61 and ε₀ is 9.69, and 1/ε∞ − 1/ε₀, as a mean over directions, is 0.111. The longitudinal polar modes that screen most lie between 8 and 37 meV. One mean stands for them only roughly.", "Electrons, at the zone-boundary point k = (1, 0, 0): the conductivity mass is 0.64, and α uses ⟨√m⟩² = 0.93. Summed over the polar modes, α is 3.11, and with a mean phonon of 17 meV the length √(ħ/2mω) is 15.5 Å. The polaron is bound by 55.4 meV, and its mass is 1.7. With the band's anisotropy, the coupling adds to the polaron's mass, to first order, as α = 4.48 would in a round band. By direction and band, the masses run from about 0.25 to 4.6 or more, so one mass stands for them only roughly. Another valley at Γ, 0.09 eV further from the gap, is left out.", "Holes, at the zone-boundary point k = (1, 0, 0): the conductivity mass is 0.56, and α uses ⟨√m⟩² = 0.95. Summed over the polar modes, α is 3.24, and with a mean phonon of 17 meV the length √(ħ/2mω) is 15.5 Å. The polaron is bound by 56.4 meV, and its mass is 1.7. With the band's anisotropy, the coupling adds to the polaron's mass, to first order, as α = 5.13 would in a round band. By direction and band, the masses run from about 0.21 to 10 or more, so one mass stands for them only roughly.", "Each band within 0.12 eV of an edge is calculated out to 0.4 Å⁻¹ from it, and interpolated smoothly between the calculated directions. The conductivity mass is from the carriers' mean squared speed in those bands, by Boltzmann's weights. Their kT is set to two fifths of the phonons' energy, so that a parabolic band's current would be carried at that energy.", "For the coupling and the range of masses, a band is taken as a parabola in each direction, which understates α and the polaron's mass where it flattens further out. Where it doesn't reach the phonons' energy, the parabola is fitted where it comes nearest to that, and is rough. In the coupling, a split-off band counts by its Boltzmann factor at 300 K, or is left out if it's over 0.04 eV away and flat in some direction. A polaron's mass is the conductivity mass times the factor that Feynman's whole solution gives for the ellipsoid that best fits its band."]}, "run_times": {"this_property": ["r²SCAN+rVV10 finite-difference Γ-point phonons with their ground state (12 atoms, 36 k-points): 34 s on 16 vCPUs (AMD EPYC).", "r²SCAN DFPT permittivity and Born charges with their ground state (12 atoms, 36 k-points, 6×6×6 k-mesh for the density and further k-points of its own for the field's response): 98 s on 16 vCPUs (AMD EPYC).", "r²SCAN+rVV10 single point with band energies (12 atoms, 24 k-points, bands at 56 k-points): 15 s on 16 vCPUs (Intel Xeon).", "r²SCAN+rVV10 single point with band energies, 3 runs (12 atoms, 24 k-points, bands at 4 k-points): 7 to 14 s each on 4 vCPUs (Intel Xeon), summing to 34 s.", "r²SCAN+rVV10 single point with band energies (12 atoms, 24 k-points, bands at 169 k-points): 1.8 min on 4 vCPUs (Intel Xeon).", "Together these used 49 vCPU-minutes."]}}